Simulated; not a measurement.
{"material": "amorphous Si₁O₀.₈N₀.₈ on GaN", "family": "amorphous insulators on GaN and silicon carbide", "design": {"channel": "GaN", "host": "Si", "guest": "Si", "share": 0.3, "nitrogen": 0.5}, "what": "one periodic stack of amorphous Si₁O₀.₈N₀.₈ and GaN(0001), with two interfaces", "formula": "Ga120H18N164O45Si51", "method": "Quenched from the melt with the learned potential PET-MAD, and partly relaxed in r²SCAN with the channel's inner planes held. The barriers use this stack's line-up, HSE06 edges for the channel, and dielectric-dependent PBE0 edges for the vibrating glass. The channel is two mirrored halves, whose backs are capped with hydrogen and face each other across a gap.", "check_against_measurements": {"summary": "Barriers for holes were compared with 18 photoemission values from three groups, mostly of simple oxides on GaN. A change of insulator within one group's values was 0.63 eV off, against 1.03 eV for predicting no change, but among the metal oxides alone it was hardly better than predicting no change. Barriers for electrons failed the same check (1.6 eV off, no better than no change), and oxynitrides, the interface's own dipole and the other properties are unchecked.", "properties": {"barrier for holes": {"bar": "missed, with an error in a change of 0.63 eV, where 0.5 was allowed and predicting no change gives 1.03", "least_change_taken_as_resolved": "0.65 eV"}}, "failed": {"barrier for electrons": "an error in a change of 1.63 eV, against a bar of 0.50 and 1.60 for predicting no change"}}, "known_limit": "Against 12 measured cases on GaN and SiC, ten of this method's conduction edges were within about 0.8 eV, as often high as low. MgO's was about 3 eV too low, and that of an oxide of Al and Ti 1.5 eV too high. So a change in the barrier for electrons between insulators was no better than predicting none.", "caveats": ["By our own rule, a cell is partly crystallised if its cations' strongest Bragg peak is over half a perfect crystal's. Glassy ones have 0.15 to 0.4 of it, and some lie between.", "The hybrid's gaps of these glasses can miss those of real films by about 2 eV either way. Silica's is 9.9 eV against a measured 8.9 (Afanas'ev and Stesmans, 2000), and MgO's barriers on GaN are 2.3 eV for holes and 0.1 for electrons, against a measured 1.2 and 2.8 (Supardan and colleagues, 2019)."], "against_photoemission": "This very pair wasn't compared. In the check's SiO₂ on GaN, the barrier for holes is within 0.1 eV of the median of 2 series of measurements (whose values span 1.2 eV). In the check's Si₃N₄ on GaN, the barrier for holes is 0.53 eV above one group's measured value. Nitrogen moves the valence edge, and this design may miss by another amount.", "quench_ps": 13.8, "partly_crystallised": false, "strongest_bragg_peak_of_the_cations": 0.197, "barriers_ev": {"electrons": 3.453, "holes": -0.179}, "r2scan_gap_at_one_k_point_ev": 0.125, "largest_force_left_ev_angstrom": 0.167, "structure_from_learned_potential": {"lattice_angstrom": [[9.567, 5.524, 0.0], [-9.567, 5.524, 0.0], [0.0, 0.0, 46.127]], "sites_fractional": [["Ga", 0.9981, 0.5055, 0.6062], ["Ga", 0.1491, 0.8297, 0.6136], ["Ga", 0.9969, 0.9995, 0.6076], ["Ga", 0.1668, 0.3411, 0.6082], ["Ga", 0.3459, 0.6722, 0.6086], ["Ga", 0.334, 0.1624, 0.6127], ["Ga", 0.4975, 0.4899, 0.6039], ["Ga", 0.6735, 0.8416, 0.6022], ["Ga", 0.499, 0.9989, 0.6066], ["Ga", 0.6681, 0.329, 0.6075], ["Ga", 0.8292, 0.6643, 0.6103], ["Ga", 0.8426, 0.1752, 0.6081], ["N", 0.1729, 0.6743, 0.5978], ["N", 0.3238, 0.9927, 0.5965], ["N", 0.1698, 0.1711, 0.5968], ["N", 0.3356, 0.5011, 0.5942], ["N", 0.5025, 0.8358, 0.5924], ["N", 0.4964, 0.324, 0.5937], ["N", 0.6639, 0.6653, 0.5943], ["N", 0.8376, 0.0085, 0.5924], ["N", 0.6711, 0.1657, 0.5938], ["N", 0.8293, 0.5022, 0.5938], ["N", 0.9917, 0.8307, 0.5943], ["N", 0.0051, 0.3423, 0.5925], ["Ga", 0.168, 0.6692, 0.5532], ["Ga", 0.3305, 0.9987, 0.5533], ["Ga", 0.1682, 0.1676, 0.553], ["Ga", 0.3326, 0.4999, 0.5514], ["Ga", 0.4993, 0.8338, 0.5506], ["Ga", 0.4989, 0.3301, 0.5516], ["Ga", 0.6676, 0.6661, 0.5513], ["Ga", 0.8353, 0.0027, 0.5507], ["Ga", 0.6679, 0.1667, 0.5517], ["Ga", 0.8323, 0.5004, 0.5517], ["Ga", 0.9993, 0.8327, 0.5522], ["Ga", 0.0006, 0.3342, 0.5511], ["N", 0.0, 0.5, 0.5381], ["N", 0.1667, 0.8333, 0.5381], ["N", 0.0, 0.0, 0.5381], ["N", 0.1667, 0.3333, 0.5381], ["N", 0.3333, 0.6667, 0.5381], ["N", 0.3333, 0.1667, 0.5381], ["N", 0.5, 0.5, 0.5381], ["N", 0.6667, 0.8333, 0.5381], ["N", 0.5, 0.0, 0.5381], ["N", 0.6667, 0.3333, 0.5381], ["N", 0.8333, 0.6667, 0.5381], ["N", 0.8333, 0.1667, 0.5381], ["Ga", 0.0, 0.5, 0.4957], ["Ga", 0.1667, 0.8333, 0.4957], ["Ga", 0.0, 0.0, 0.4957], ["Ga", 0.1667, 0.3333, 0.4957], ["Ga", 0.3333, 0.6667, 0.4957], ["Ga", 0.3333, 0.1667, 0.4957], ["Ga", 0.5, 0.5, 0.4957], ["Ga", 0.6667, 0.8333, 0.4957], ["Ga", 0.5, 0.0, 0.4957], ["Ga", 0.6667, 0.3333, 0.4957], ["Ga", 0.8333, 0.6667, 0.4957], ["Ga", 0.8333, 0.1667, 0.4957], ["N", 0.1667, 0.6667, 0.4818], ["N", 0.3333, 1.0, 0.4818], ["N", 0.1667, 0.1667, 0.4818], ["N", 0.3333, 0.5, 0.4818], ["N", 0.5, 0.8333, 0.4818], ["N", 0.5, 0.3333, 0.4818], ["N", 0.6667, 0.6667, 0.4818], ["N", 0.8333, 1.0, 0.4818], ["N", 0.6667, 0.1667, 0.4818], ["N", 0.8333, 0.5, 0.4818], ["N", 0.0, 0.8333, 0.4818], ["N", 1.0, 0.3333, 0.4818], ["Ga", 0.1667, 0.6667, 0.4394], ["Ga", 0.3333, 1.0, 0.4394], ["Ga", 0.1667, 0.1667, 0.4394], ["Ga", 0.3333, 0.5, 0.4394], ["Ga", 0.5, 0.8333, 0.4394], ["Ga", 0.5, 0.3333, 0.4394], ["Ga", 0.6667, 0.6667, 0.4394], ["Ga", 0.8333, 1.0, 0.4394], ["Ga", 0.6667, 0.1667, 0.4394], ["Ga", 0.8333, 0.5, 0.4394], ["Ga", 0.0, 0.8333, 0.4394], ["Ga", 1.0, 0.3333, 0.4394], ["N", 0.0, 0.5, 0.4255], ["N", 0.1667, 0.8333, 0.4255], ["N", 0.0, 0.0, 0.4255], ["N", 0.1667, 0.3333, 0.4255], ["N", 0.3333, 0.6667, 0.4255], ["N", 0.3333, 0.1667, 0.4255], ["N", 0.5, 0.5, 0.4255], ["N", 0.6667, 0.8333, 0.4255], ["N", 0.5, 0.0, 0.4255], ["N", 0.6667, 0.3333, 0.4255], ["N", 0.8333, 0.6667, 0.4255], ["N", 0.8333, 0.1667, 0.4255], ["Ga", 0.0, 0.5, 0.3831], ["Ga", 0.1667, 0.8333, 0.3831], ["Ga", 0.0, 0.0, 0.3831], ["Ga", 0.1667, 0.3333, 0.3831], ["Ga", 0.3333, 0.6667, 0.3831], ["Ga", 0.3333, 0.1667, 0.3831], ["Ga", 0.5, 0.5, 0.3831], ["Ga", 0.6667, 0.8333, 0.3831], ["Ga", 0.5, 0.0, 0.3831], ["Ga", 0.6667, 0.3333, 0.3831], ["Ga", 0.8333, 0.6667, 0.3831], ["Ga", 0.8333, 0.1667, 0.3831], ["N", 0.1667, 0.6667, 0.3692], ["N", 0.3333, 1.0, 0.3692], ["N", 0.1667, 0.1667, 0.3692], ["N", 0.3333, 0.5, 0.3692], ["N", 0.5, 0.8333, 0.3692], ["N", 0.5, 0.3333, 0.3692], ["N", 0.6667, 0.6667, 0.3692], ["N", 0.8333, 1.0, 0.3692], ["N", 0.6667, 0.1667, 0.3692], ["N", 0.8333, 0.5, 0.3692], ["N", 0.0, 0.8333, 0.3692], ["N", 1.0, 0.3333, 0.3692], ["H", 0.3333, 1.0, 0.3471], ["H", 0.1667, 0.1667, 0.3471], ["H", 0.3333, 0.5, 0.3471], ["H", 0.5, 0.8333, 0.3471], ["H", 0.6667, 0.6667, 0.3471], ["H", 0.6667, 0.1667, 0.3471], ["H", 0.8333, 0.5, 0.3471], ["H", 0.0, 0.8333, 0.3471], ["H", 1.0, 0.3333, 0.3471], ["Ga", 0.0265, 0.5114, 0.9987], ["Ga", 0.1745, 0.8417, 0.0045], ["Ga", 0.0051, 0.0051, 0.0019], ["Ga", 0.1707, 0.3355, 0.9981], ["Ga", 0.3169, 0.6544, 0.9978], ["Ga", 0.3423, 0.1754, 0.0027], ["Ga", 0.5103, 0.5045, 0.0009], ["Ga", 0.6732, 0.8313, 0.9972], ["Ga", 0.5033, 0.0003, 0.0021], ["Ga", 0.6807, 0.3369, 0.997], ["Ga", 0.8427, 0.6693, 0.004], ["Ga", 0.8318, 0.1608, 0.9973], ["N", 0.1736, 0.6791, 0.0176], ["N", 0.3432, 0.0095, 0.0161], ["N", 0.172, 0.1702, 0.0141], ["N", 0.3393, 0.499, 0.0131], ["N", 0.4994, 0.8254, 0.0105], ["N", 0.5137, 0.3379, 0.0139], ["N", 0.675, 0.671, 0.0148], ["N", 0.8345, 0.9989, 0.0134], ["N", 0.6729, 0.1689, 0.0131], ["N", 0.8478, 0.5018, 0.0117], ["N", 0.0036, 0.8389, 0.0158], ["N", 0.9988, 0.3276, 0.0123], ["Ga", 0.1674, 0.6673, 0.058], ["Ga", 0.3348, 0.0013, 0.0577], ["Ga", 0.1674, 0.1679, 0.0566], ["Ga", 0.3337, 0.4998, 0.0557], ["Ga", 0.4993, 0.8306, 0.055], ["Ga", 0.5027, 0.3344, 0.0563], ["Ga", 0.6671, 0.6678, 0.0568], ["Ga", 0.8327, 0.9999, 0.056], ["Ga", 0.6685, 0.1679, 0.0558], ["Ga", 0.8356, 0.4989, 0.0557], ["Ga", 0.0006, 0.8344, 0.0577], ["Ga", 0.9994, 0.3319, 0.0551], ["N", 0.0, 0.5, 0.0702], ["N", 0.1667, 0.8333, 0.0702], ["N", 0.0, 0.0, 0.0702], ["N", 0.1667, 0.3333, 0.0702], ["N", 0.3333, 0.6667, 0.0702], ["N", 0.3333, 0.1667, 0.0702], ["N", 0.5, 0.5, 0.0702], ["N", 0.6667, 0.8333, 0.0702], ["N", 0.5, 0.0, 0.0702], ["N", 0.6667, 0.3333, 0.0702], ["N", 0.8333, 0.6667, 0.0702], ["N", 0.8333, 0.1667, 0.0702], ["Ga", 0.0, 0.5, 0.1126], ["Ga", 0.1667, 0.8333, 0.1126], ["Ga", 0.0, 0.0, 0.1126], ["Ga", 0.1667, 0.3333, 0.1126], ["Ga", 0.3333, 0.6667, 0.1126], ["Ga", 0.3333, 0.1667, 0.1126], ["Ga", 0.5, 0.5, 0.1126], ["Ga", 0.6667, 0.8333, 0.1126], ["Ga", 0.5, 0.0, 0.1126], ["Ga", 0.6667, 0.3333, 0.1126], ["Ga", 0.8333, 0.6667, 0.1126], ["Ga", 0.8333, 0.1667, 0.1126], ["N", 0.1667, 0.6667, 0.1265], ["N", 0.3333, 1.0, 0.1265], ["N", 0.1667, 0.1667, 0.1265], ["N", 0.3333, 0.5, 0.1265], ["N", 0.5, 0.8333, 0.1265], ["N", 0.5, 0.3333, 0.1265], ["N", 0.6667, 0.6667, 0.1265], ["N", 0.8333, 1.0, 0.1265], ["N", 0.6667, 0.1667, 0.1265], ["N", 0.8333, 0.5, 0.1265], ["N", 0.0, 0.8333, 0.1265], ["N", 1.0, 0.3333, 0.1265], ["Ga", 0.1667, 0.6667, 0.1689], ["Ga", 0.3333, 1.0, 0.1689], ["Ga", 0.1667, 0.1667, 0.1689], ["Ga", 0.3333, 0.5, 0.1689], ["Ga", 0.5, 0.8333, 0.1689], ["Ga", 0.5, 0.3333, 0.1689], ["Ga", 0.6667, 0.6667, 0.1689], ["Ga", 0.8333, 1.0, 0.1689], ["Ga", 0.6667, 0.1667, 0.1689], ["Ga", 0.8333, 0.5, 0.1689], ["Ga", 0.0, 0.8333, 0.1689], ["Ga", 1.0, 0.3333, 0.1689], ["N", 0.0, 0.5, 0.1828], ["N", 0.1667, 0.8333, 0.1828], ["N", 0.0, 0.0, 0.1828], ["N", 0.1667, 0.3333, 0.1828], ["N", 0.3333, 0.6667, 0.1828], ["N", 0.3333, 0.1667, 0.1828], ["N", 0.5, 0.5, 0.1828], ["N", 0.6667, 0.8333, 0.1828], ["N", 0.5, 0.0, 0.1828], ["N", 0.6667, 0.3333, 0.1828], ["N", 0.8333, 0.6667, 0.1828], ["N", 0.8333, 0.1667, 0.1828], ["Ga", 0.0, 0.5, 0.2252], ["Ga", 0.1667, 0.8333, 0.2252], ["Ga", 0.0, 0.0, 0.2252], ["Ga", 0.1667, 0.3333, 0.2252], ["Ga", 0.3333, 0.6667, 0.2252], ["Ga", 0.3333, 0.1667, 0.2252], ["Ga", 0.5, 0.5, 0.2252], ["Ga", 0.6667, 0.8333, 0.2252], ["Ga", 0.5, 0.0, 0.2252], ["Ga", 0.6667, 0.3333, 0.2252], ["Ga", 0.8333, 0.6667, 0.2252], ["Ga", 0.8333, 0.1667, 0.2252], ["N", 0.1667, 0.6667, 0.2391], ["N", 0.3333, 1.0, 0.2391], ["N", 0.1667, 0.1667, 0.2391], ["N", 0.3333, 0.5, 0.2391], ["N", 0.5, 0.8333, 0.2391], ["N", 0.5, 0.3333, 0.2391], ["N", 0.6667, 0.6667, 0.2391], ["N", 0.8333, 1.0, 0.2391], ["N", 0.6667, 0.1667, 0.2391], ["N", 0.8333, 0.5, 0.2391], ["N", 0.0, 0.8333, 0.2391], ["N", 1.0, 0.3333, 0.2391], ["H", 0.3333, 1.0, 0.2612], ["H", 0.1667, 0.1667, 0.2612], ["H", 0.3333, 0.5, 0.2612], ["H", 0.5, 0.8333, 0.2612], ["H", 0.6667, 0.6667, 0.2612], ["H", 0.6667, 0.1667, 0.2612], ["H", 0.8333, 0.5, 0.2612], ["H", 0.0, 0.8333, 0.2612], ["H", 1.0, 0.3333, 0.2612], ["Si", 0.7154, 0.424, 0.8359], ["N", 0.8278, 0.3549, 0.8421], ["O", 0.1709, 0.4799, 0.9118], ["N", 0.6288, 0.921, 0.6951], ["Si", 0.0256, 0.2863, 0.7203], ["Si", 0.5163, 0.1423, 0.6627], ["O", 0.5836, 0.946, 0.9115], ["N", 0.1099, 0.5186, 0.8539], ["Si", 0.3053, 0.7642, 0.7507], ["O", 0.1635, 0.7146, 0.8907], ["Si", 0.011, 0.4441, 0.8232], ["O", 0.873, 0.9987, 0.9066], ["Si", 0.1794, 0.9785, 0.9015], ["O", 0.5023, 0.5572, 0.8783], ["O", 0.362, 0.2242, 0.8626], ["O", 0.6735, 0.4592, 0.8671], ["O", 0.5748, 0.6161, 0.786], ["N", 0.0271, 0.4109, 0.6962], ["O", 0.1471, 0.0258, 0.6964], ["N", 0.0293, 0.8338, 0.9139], ["Si", 0.9281, 0.7433, 0.6747], ["Si", 0.3357, 0.0153, 0.9511], ["Si", 0.8669, 0.5154, 0.7861], ["Si", 0.6157, 0.0253, 0.9416], ["Si", 0.7771, 0.2477, 0.7516], ["O", 0.3127, 0.4955, 0.6958], ["O", 0.6198, 0.4215, 0.6969], ["N", 0.011, 0.0075, 0.9568], ["O", 0.3223, 0.0017, 0.9166], ["N", 0.8399, 0.8155, 0.7874], ["N", 0.3504, 0.1888, 0.9583], ["N", 0.4828, 0.012, 0.9608], ["N", 0.2295, 0.3653, 0.8648], ["N", 0.5158, 0.2762, 0.7507], ["N", 0.7684, 0.634, 0.6533], ["Si", 0.7, 0.813, 0.7071], ["N", 0.7475, 0.0673, 0.8641], ["O", 0.9384, 0.3635, 0.9452], ["Si", 0.3317, 0.9567, 0.8508], ["O", 0.7115, 0.628, 0.9127], ["Si", 0.2313, 0.9072, 0.8031], ["O", 0.0562, 0.837, 0.749], ["N", 0.3606, 0.1392, 0.6538], ["N", 0.1121, 0.3798, 0.8068], ["O", 0.6571, 0.0823, 0.7457], ["O", 0.1719, 0.2208, 0.6585], ["Si", 0.2533, 0.3983, 0.8275], ["N", 0.5235, 0.9987, 0.6475], ["N", 0.8702, 0.8441, 0.6982], ["O", 0.6795, 0.8381, 0.6442], ["O", 0.963, 0.6621, 0.8634], ["Si", 0.5984, 0.5012, 0.8915], ["N", 0.1128, 0.9654, 0.7988], ["O", 0.7623, 0.3297, 0.7237], ["N", 0.7727, 0.078, 0.9565], ["O", 0.5196, 0.79, 0.8626], ["N", 0.1433, 0.6515, 0.7356], ["Si", 0.2095, 0.2067, 0.8725], ["O", 0.5084, 0.3641, 0.912], ["O", 0.1746, 0.4535, 0.6458], ["O", 0.956, 0.4851, 0.6454], ["N", 0.9742, 0.6551, 0.6995], ["Si", 0.0667, 0.2788, 0.7747], ["O", 0.3405, 0.2819, 0.7035], ["N", 0.0187, 0.5645, 0.8013], ["O", 0.2211, 0.6653, 0.678], ["Si", 0.5597, 0.8776, 0.6609], ["N", 0.2647, 0.2535, 0.8144], ["Si", 0.1133, 0.4299, 0.9444], ["Si", 0.841, 0.9776, 0.9416], ["Si", 0.6477, 0.4515, 0.6627], ["O", 0.0069, 0.1288, 0.7926], ["Si", 0.0051, 0.686, 0.7364], ["N", 0.1701, 0.5572, 0.9693], ["N", 0.1574, 0.3058, 0.9559], ["O", 0.9546, 0.9897, 0.6463], ["Si", 0.584, 0.9456, 0.8754], ["Si", 0.5941, 0.3064, 0.7816], ["N", 0.921, 0.2174, 0.6468], ["Si", 0.2918, 0.5727, 0.669], ["Si", 0.0027, 0.002, 0.7118], ["N", 0.7577, 0.3297, 0.7813], ["N", 0.9662, 0.2639, 0.8819], ["O", 0.6004, 0.668, 0.6898], ["O", 0.8688, 0.5789, 0.7545], ["Si", 0.0013, 0.3826, 0.6596], ["N", 0.9361, 0.2659, 0.7522], ["O", 0.4073, 0.88, 0.727], ["Si", 0.8139, 0.3797, 0.9296], ["Si", 0.6048, 0.6634, 0.6552], ["Si", 0.9115, 0.0896, 0.8754], ["O", 0.0502, 0.7994, 0.6497], ["N", 0.5652, 0.5111, 0.9614], ["Si", 0.1187, 0.676, 0.8553], ["Si", 0.1774, 0.1745, 0.9435], ["Si", 0.5179, 0.6515, 0.85], ["O", 0.6493, 0.7795, 0.7403], ["N", 0.6415, 0.3088, 0.648], ["Si", 0.0219, 0.8511, 0.9502], ["N", 0.0462, 0.0881, 0.8536], ["O", 0.52, 0.4892, 0.6468], ["Si", 0.5171, 0.6509, 0.7572], ["Si", 0.0908, 0.5919, 0.7009], ["O", 0.6693, 0.7019, 0.8361], ["N", 0.5366, 0.1343, 0.6993], ["Si", 0.1221, 0.4152, 0.8796], ["N", 0.1777, 0.1356, 0.9073], ["O", 0.473, 0.9963, 0.8679], ["N", 0.9784, 0.137, 0.6994], ["N", 0.5555, 0.3178, 0.817], ["Si", 0.5275, 0.351, 0.9464], ["N", 0.4385, 0.6895, 0.65], ["O", 0.743, 0.2741, 0.9014], ["O", 0.3897, 0.5564, 0.8278], ["N", 0.173, 0.3287, 0.7422], ["N", 0.3614, 0.0539, 0.8203], ["Si", 0.988, 0.9049, 0.7711], ["Si", 0.2603, 0.1649, 0.6782], ["N", 0.2301, 0.8031, 0.8328], ["Si", 0.722, 0.6789, 0.8042], ["N", 0.7703, 0.5527, 0.8098], ["Si", 0.5995, 0.2936, 0.7189], ["Si", 0.3226, 0.3982, 0.7218], ["O", 0.9961, 0.0166, 0.7462], ["Si", 0.0025, 0.6798, 0.8982], ["O", 0.9014, 0.5416, 0.9171], ["N", 0.1781, 0.8908, 0.9651], ["O", 0.3922, 0.6882, 0.7618], ["Si", 0.3884, 0.216, 0.8276], ["Si", 0.5591, 0.006, 0.7172], ["Si", 0.8106, 0.2485, 0.871], ["Si", 0.9973, 0.1337, 0.6624], ["O", 0.8727, 0.7063, 0.9614], ["O", 0.2068, 0.9648, 0.8684], ["O", 0.4572, 0.5061, 0.7395], ["N", 0.7137, 0.8157, 0.9549], ["N", 0.6749, 0.3363, 0.9538], ["Si", 0.7018, 0.6598, 0.9467], ["O", 0.2818, 0.8538, 0.7757], ["Si", 0.0978, 0.0981, 0.8163]]}, "structure_after_r2scan": {"lattice_angstrom": [[9.567, 5.524, 0.0], [-9.567, 5.524, 0.0], [0.0, 0.0, 46.127]], "sites_fractional": [["Ga", 0.9948, 0.502, 0.6066], ["Ga", 0.1443, 0.8266, 0.6137], ["Ga", 0.9935, 0.9974, 0.6077], ["Ga", 0.1633, 0.3381, 0.6087], ["Ga", 0.3421, 0.6691, 0.6092], ["Ga", 0.3294, 0.1595, 0.6128], ["Ga", 0.4947, 0.4879, 0.6042], ["Ga", 0.6703, 0.8383, 0.6029], ["Ga", 0.4954, 0.9959, 0.6068], ["Ga", 0.6644, 0.3261, 0.608], ["Ga", 0.8284, 0.6629, 0.6115], ["Ga", 0.8386, 0.1718, 0.6081], ["N", 0.1694, 0.6715, 0.5978], ["N", 0.321, 0.9908, 0.5963], ["N", 0.1663, 0.1686, 0.5965], ["N", 0.3326, 0.4989, 0.5943], ["N", 0.4995, 0.8327, 0.5926], ["N", 0.4934, 0.3222, 0.5937], ["N", 0.6625, 0.6632, 0.5945], ["N", 0.8334, 0.0053, 0.5924], ["N", 0.6676, 0.1635, 0.5938], ["N", 0.8263, 0.5004, 0.5941], ["N", 0.9891, 0.8295, 0.5941], ["N", 0.002, 0.3393, 0.5925], ["Ga", 0.1675, 0.6689, 0.5535], ["Ga", 0.33, 0.9985, 0.5534], ["Ga", 0.1678, 0.1674, 0.5532], ["Ga", 0.3322, 0.4997, 0.5517], ["Ga", 0.4991, 0.8335, 0.5509], ["Ga", 0.4986, 0.33, 0.5518], ["Ga", 0.6677, 0.6659, 0.5517], ["Ga", 0.8346, 0.0022, 0.5509], ["Ga", 0.6676, 0.1666, 0.5519], ["Ga", 0.8318, 0.5005, 0.5521], ["Ga", 0.9988, 0.8324, 0.5524], ["Ga", 0.0004, 0.334, 0.5513], ["N", 0.0, 0.5, 0.5381], ["N", 0.1667, 0.8333, 0.5381], ["N", 0.0, 0.0, 0.5381], ["N", 0.1667, 0.3333, 0.5381], ["N", 0.3333, 0.6667, 0.5381], ["N", 0.3333, 0.1667, 0.5381], ["N", 0.5, 0.5, 0.5381], ["N", 0.6667, 0.8333, 0.5381], ["N", 0.5, 0.0, 0.5381], ["N", 0.6667, 0.3333, 0.5381], ["N", 0.8333, 0.6667, 0.5381], ["N", 0.8333, 0.1667, 0.5381], ["Ga", 0.0, 0.5, 0.4957], ["Ga", 0.1667, 0.8333, 0.4957], ["Ga", 0.0, 0.0, 0.4957], ["Ga", 0.1667, 0.3333, 0.4957], ["Ga", 0.3333, 0.6667, 0.4957], ["Ga", 0.3333, 0.1667, 0.4957], ["Ga", 0.5, 0.5, 0.4957], ["Ga", 0.6667, 0.8333, 0.4957], ["Ga", 0.5, 0.0, 0.4957], ["Ga", 0.6667, 0.3333, 0.4957], ["Ga", 0.8333, 0.6667, 0.4957], ["Ga", 0.8333, 0.1667, 0.4957], ["N", 0.1667, 0.6667, 0.4818], ["N", 0.3333, 1.0, 0.4818], ["N", 0.1667, 0.1667, 0.4818], ["N", 0.3333, 0.5, 0.4818], ["N", 0.5, 0.8333, 0.4818], ["N", 0.5, 0.3333, 0.4818], ["N", 0.6667, 0.6667, 0.4818], ["N", 0.8333, 1.0, 0.4818], ["N", 0.6667, 0.1667, 0.4818], ["N", 0.8333, 0.5, 0.4818], ["N", 0.0, 0.8333, 0.4818], ["N", 1.0, 0.3333, 0.4818], ["Ga", 0.1667, 0.6667, 0.4394], ["Ga", 0.3333, 1.0, 0.4394], ["Ga", 0.1667, 0.1667, 0.4394], ["Ga", 0.3333, 0.5, 0.4394], ["Ga", 0.5, 0.8333, 0.4394], ["Ga", 0.5, 0.3333, 0.4394], ["Ga", 0.6667, 0.6667, 0.4394], ["Ga", 0.8333, 1.0, 0.4394], ["Ga", 0.6667, 0.1667, 0.4394], ["Ga", 0.8333, 0.5, 0.4394], ["Ga", 0.0, 0.8333, 0.4394], ["Ga", 1.0, 0.3333, 0.4394], ["N", 0.0, 0.5, 0.4255], ["N", 0.1667, 0.8333, 0.4255], ["N", 0.0, 0.0, 0.4255], ["N", 0.1667, 0.3333, 0.4255], ["N", 0.3333, 0.6667, 0.4255], ["N", 0.3333, 0.1667, 0.4255], ["N", 0.5, 0.5, 0.4255], ["N", 0.6667, 0.8333, 0.4255], ["N", 0.5, 0.0, 0.4255], ["N", 0.6667, 0.3333, 0.4255], ["N", 0.8333, 0.6667, 0.4255], ["N", 0.8333, 0.1667, 0.4255], ["Ga", 0.0, 0.5, 0.3831], ["Ga", 0.1667, 0.8333, 0.3831], ["Ga", 0.0, 0.0, 0.3831], ["Ga", 0.1667, 0.3333, 0.3831], ["Ga", 0.3333, 0.6667, 0.3831], ["Ga", 0.3333, 0.1667, 0.3831], ["Ga", 0.5, 0.5, 0.3831], ["Ga", 0.6667, 0.8333, 0.3831], ["Ga", 0.5, 0.0, 0.3831], ["Ga", 0.6667, 0.3333, 0.3831], ["Ga", 0.8333, 0.6667, 0.3831], ["Ga", 0.8333, 0.1667, 0.3831], ["N", 0.1667, 0.6667, 0.3692], ["N", 0.3333, 1.0, 0.3692], ["N", 0.1667, 0.1667, 0.3692], ["N", 0.3333, 0.5, 0.3692], ["N", 0.5, 0.8333, 0.3692], ["N", 0.5, 0.3333, 0.3692], ["N", 0.6667, 0.6667, 0.3692], ["N", 0.8333, 1.0, 0.3692], ["N", 0.6667, 0.1667, 0.3692], ["N", 0.8333, 0.5, 0.3692], ["N", 0.0, 0.8333, 0.3692], ["N", 1.0, 0.3333, 0.3692], ["H", 0.3333, 1.0, 0.3471], ["H", 0.1667, 0.1667, 0.3471], ["H", 0.3333, 0.5, 0.3471], ["H", 0.5, 0.8333, 0.3471], ["H", 0.6667, 0.6667, 0.3471], ["H", 0.6667, 0.1667, 0.3471], ["H", 0.8333, 0.5, 0.3471], ["H", 0.0, 0.8333, 0.3471], ["H", 1.0, 0.3333, 0.3471], ["Ga", 0.0234, 0.509, 0.9987], ["Ga", 0.1713, 0.8403, 0.0043], ["Ga", 0.002, 0.0036, 0.0015], ["Ga", 0.1671, 0.3336, 0.9979], ["Ga", 0.3134, 0.6525, 0.9975], ["Ga", 0.3392, 0.1738, 0.0022], ["Ga", 0.5074, 0.503, 0.0009], ["Ga", 0.6704, 0.8297, 0.997], ["Ga", 0.5002, 0.9995, 0.0016], ["Ga", 0.677, 0.3354, 0.9969], ["Ga", 0.8398, 0.6679, 0.0038], ["Ga", 0.8279, 0.1589, 0.9969], ["N", 0.1711, 0.6779, 0.0175], ["N", 0.3403, 0.0082, 0.016], ["N", 0.1694, 0.1686, 0.0141], ["N", 0.3363, 0.4974, 0.0131], ["N", 0.4972, 0.8249, 0.0104], ["N", 0.5106, 0.3362, 0.014], ["N", 0.6727, 0.6696, 0.0148], ["N", 0.8322, 0.9977, 0.0133], ["N", 0.6702, 0.1677, 0.0131], ["N", 0.8448, 0.5007, 0.0118], ["N", 0.0006, 0.8378, 0.0158], ["N", 0.9958, 0.3258, 0.0125], ["Ga", 0.1673, 0.6674, 0.0579], ["Ga", 0.3346, 0.0013, 0.0575], ["Ga", 0.167, 0.1676, 0.0564], ["Ga", 0.3332, 0.4996, 0.0556], ["Ga", 0.4989, 0.8304, 0.0547], ["Ga", 0.5022, 0.3339, 0.0562], ["Ga", 0.6669, 0.6677, 0.0567], ["Ga", 0.8325, 0.9999, 0.0558], ["Ga", 0.6682, 0.1677, 0.0556], ["Ga", 0.8353, 0.4988, 0.0555], ["Ga", 0.0002, 0.8344, 0.0575], ["Ga", 0.9989, 0.3314, 0.0551], ["N", 0.0, 0.5, 0.0702], ["N", 0.1667, 0.8333, 0.0702], ["N", 0.0, 0.0, 0.0702], ["N", 0.1667, 0.3333, 0.0702], ["N", 0.3333, 0.6667, 0.0702], ["N", 0.3333, 0.1667, 0.0702], ["N", 0.5, 0.5, 0.0702], ["N", 0.6667, 0.8333, 0.0702], ["N", 0.5, 0.0, 0.0702], ["N", 0.6667, 0.3333, 0.0702], ["N", 0.8333, 0.6667, 0.0702], ["N", 0.8333, 0.1667, 0.0702], ["Ga", 0.0, 0.5, 0.1126], ["Ga", 0.1667, 0.8333, 0.1126], ["Ga", 0.0, 0.0, 0.1126], ["Ga", 0.1667, 0.3333, 0.1126], ["Ga", 0.3333, 0.6667, 0.1126], ["Ga", 0.3333, 0.1667, 0.1126], ["Ga", 0.5, 0.5, 0.1126], ["Ga", 0.6667, 0.8333, 0.1126], ["Ga", 0.5, 0.0, 0.1126], ["Ga", 0.6667, 0.3333, 0.1126], ["Ga", 0.8333, 0.6667, 0.1126], ["Ga", 0.8333, 0.1667, 0.1126], ["N", 0.1667, 0.6667, 0.1265], ["N", 0.3333, 1.0, 0.1265], ["N", 0.1667, 0.1667, 0.1265], ["N", 0.3333, 0.5, 0.1265], ["N", 0.5, 0.8333, 0.1265], ["N", 0.5, 0.3333, 0.1265], ["N", 0.6667, 0.6667, 0.1265], ["N", 0.8333, 1.0, 0.1265], ["N", 0.6667, 0.1667, 0.1265], ["N", 0.8333, 0.5, 0.1265], ["N", 0.0, 0.8333, 0.1265], ["N", 1.0, 0.3333, 0.1265], ["Ga", 0.1667, 0.6667, 0.1689], ["Ga", 0.3333, 1.0, 0.1689], ["Ga", 0.1667, 0.1667, 0.1689], ["Ga", 0.3333, 0.5, 0.1689], ["Ga", 0.5, 0.8333, 0.1689], ["Ga", 0.5, 0.3333, 0.1689], ["Ga", 0.6667, 0.6667, 0.1689], ["Ga", 0.8333, 1.0, 0.1689], ["Ga", 0.6667, 0.1667, 0.1689], ["Ga", 0.8333, 0.5, 0.1689], ["Ga", 0.0, 0.8333, 0.1689], ["Ga", 1.0, 0.3333, 0.1689], ["N", 0.0, 0.5, 0.1828], ["N", 0.1667, 0.8333, 0.1828], ["N", 0.0, 0.0, 0.1828], ["N", 0.1667, 0.3333, 0.1828], ["N", 0.3333, 0.6667, 0.1828], ["N", 0.3333, 0.1667, 0.1828], ["N", 0.5, 0.5, 0.1828], ["N", 0.6667, 0.8333, 0.1828], ["N", 0.5, 0.0, 0.1828], ["N", 0.6667, 0.3333, 0.1828], ["N", 0.8333, 0.6667, 0.1828], ["N", 0.8333, 0.1667, 0.1828], ["Ga", 0.0, 0.5, 0.2252], ["Ga", 0.1667, 0.8333, 0.2252], ["Ga", 0.0, 0.0, 0.2252], ["Ga", 0.1667, 0.3333, 0.2252], ["Ga", 0.3333, 0.6667, 0.2252], ["Ga", 0.3333, 0.1667, 0.2252], ["Ga", 0.5, 0.5, 0.2252], ["Ga", 0.6667, 0.8333, 0.2252], ["Ga", 0.5, 0.0, 0.2252], ["Ga", 0.6667, 0.3333, 0.2252], ["Ga", 0.8333, 0.6667, 0.2252], ["Ga", 0.8333, 0.1667, 0.2252], ["N", 0.1667, 0.6667, 0.2391], ["N", 0.3333, 1.0, 0.2391], ["N", 0.1667, 0.1667, 0.2391], ["N", 0.3333, 0.5, 0.2391], ["N", 0.5, 0.8333, 0.2391], ["N", 0.5, 0.3333, 0.2391], ["N", 0.6667, 0.6667, 0.2391], ["N", 0.8333, 1.0, 0.2391], ["N", 0.6667, 0.1667, 0.2391], ["N", 0.8333, 0.5, 0.2391], ["N", 0.0, 0.8333, 0.2391], ["N", 1.0, 0.3333, 0.2391], ["H", 0.3333, 1.0, 0.2612], ["H", 0.1667, 0.1667, 0.2612], ["H", 0.3333, 0.5, 0.2612], ["H", 0.5, 0.8333, 0.2612], ["H", 0.6667, 0.6667, 0.2612], ["H", 0.6667, 0.1667, 0.2612], ["H", 0.8333, 0.5, 0.2612], ["H", 0.0, 0.8333, 0.2612], ["H", 1.0, 0.3333, 0.2612], ["Si", 0.7022, 0.4167, 0.8357], ["N", 0.8151, 0.3481, 0.8423], ["O", 0.1598, 0.4733, 0.9115], ["N", 0.616, 0.9127, 0.6954], ["Si", 0.0111, 0.2756, 0.7205], ["Si", 0.5042, 0.1335, 0.6632], ["O", 0.5738, 0.9395, 0.9115], ["N", 0.0964, 0.5114, 0.8539], ["Si", 0.291, 0.7536, 0.7512], ["O", 0.1537, 0.7092, 0.8908], ["Si", 0.9996, 0.438, 0.8228], ["O", 0.8641, 0.994, 0.9068], ["Si", 0.1705, 0.9746, 0.9011], ["O", 0.4917, 0.5524, 0.8786], ["O", 0.3514, 0.218, 0.8626], ["O", 0.6632, 0.4535, 0.8672], ["O", 0.5593, 0.6037, 0.7863], ["N", 0.0145, 0.4014, 0.6962], ["O", 0.1325, 0.0151, 0.6957], ["N", 0.0205, 0.8298, 0.914], ["Si", 0.9144, 0.7339, 0.6754], ["Si", 0.3295, 0.0127, 0.9506], ["Si", 0.855, 0.5084, 0.7864], ["Si", 0.6094, 0.0226, 0.9411], ["Si", 0.7622, 0.2377, 0.752], ["O", 0.3006, 0.4863, 0.6955], ["O", 0.6032, 0.4097, 0.6971], ["N", 0.0046, 0.0043, 0.957], ["O", 0.3133, 0.9982, 0.9164], ["N", 0.8244, 0.8076, 0.787], ["N", 0.3447, 0.1863, 0.9583], ["N", 0.477, 0.0102, 0.9606], ["N", 0.2173, 0.3583, 0.8647], ["N", 0.5015, 0.2685, 0.751], ["N", 0.7546, 0.6245, 0.6539], ["Si", 0.6861, 0.8041, 0.7078], ["N", 0.7354, 0.0604, 0.8646], ["O", 0.9312, 0.3613, 0.9461], ["Si", 0.3207, 0.9501, 0.8504], ["O", 0.7034, 0.6237, 0.9126], ["Si", 0.2185, 0.8999, 0.8031], ["O", 0.041, 0.8275, 0.7488], ["N", 0.3487, 0.1307, 0.6537], ["N", 0.0993, 0.3712, 0.8069], ["O", 0.6414, 0.0721, 0.7461], ["O", 0.1599, 0.212, 0.658], ["Si", 0.2408, 0.3908, 0.8274], ["N", 0.5137, 0.9916, 0.6475], ["N", 0.856, 0.8344, 0.6983], ["O", 0.6677, 0.8289, 0.6446], ["O", 0.9526, 0.6577, 0.8636], ["Si", 0.5891, 0.4971, 0.8912], ["N", 0.101, 0.9584, 0.7984], ["O", 0.7473, 0.3179, 0.7237], ["N", 0.7656, 0.0743, 0.9565], ["O", 0.5061, 0.7826, 0.8628], ["N", 0.13, 0.6423, 0.7359], ["Si", 0.1979, 0.1999, 0.8718], ["O", 0.5008, 0.3608, 0.9121], ["O", 0.1646, 0.447, 0.6456], ["O", 0.9455, 0.4762, 0.6452], ["N", 0.9624, 0.647, 0.6997], ["Si", 0.0529, 0.2703, 0.7749], ["O", 0.3256, 0.2719, 0.7034], ["N", 0.0073, 0.5586, 0.8012], ["O", 0.2068, 0.6557, 0.6782], ["Si", 0.5474, 0.8692, 0.6614], ["N", 0.2515, 0.2452, 0.8147], ["Si", 0.1062, 0.4266, 0.9442], ["Si", 0.8336, 0.9738, 0.9414], ["Si", 0.6348, 0.442, 0.6633], ["O", 0.9938, 0.1203, 0.7925], ["Si", 0.9912, 0.6763, 0.7369], ["N", 0.1661, 0.5538, 0.9695], ["N", 0.1497, 0.3018, 0.9561], ["O", 0.944, 0.9817, 0.6458], ["Si", 0.5713, 0.9386, 0.8751], ["Si", 0.5819, 0.302, 0.7818], ["N", 0.9109, 0.2099, 0.6467], ["Si", 0.2798, 0.5654, 0.6693], ["Si", 0.9896, 0.992, 0.7121], ["N", 0.7443, 0.3221, 0.7814], ["N", 0.9545, 0.2574, 0.882], ["O", 0.5866, 0.6595, 0.6903], ["O", 0.8539, 0.5686, 0.7544], ["Si", 0.9904, 0.3743, 0.6598], ["N", 0.9211, 0.2548, 0.7522], ["O", 0.3928, 0.8674, 0.727], ["Si", 0.8066, 0.3756, 0.9296], ["Si", 0.5956, 0.6558, 0.656], ["Si", 0.9002, 0.0837, 0.8751], ["O", 0.0301, 0.7838, 0.6485], ["N", 0.559, 0.5084, 0.9614], ["Si", 0.1074, 0.6694, 0.8553], ["Si", 0.1699, 0.1713, 0.9429], ["Si", 0.5061, 0.645, 0.8499], ["O", 0.6329, 0.7702, 0.7406], ["N", 0.6299, 0.3007, 0.6482], ["Si", 0.0156, 0.8478, 0.95], ["N", 0.0335, 0.081, 0.8537], ["O", 0.5083, 0.4826, 0.6468], ["Si", 0.5028, 0.6404, 0.7578], ["Si", 0.0775, 0.5824, 0.7014], ["O", 0.6568, 0.6958, 0.836], ["N", 0.5213, 0.1237, 0.6997], ["Si", 0.1103, 0.4085, 0.8793], ["N", 0.1687, 0.131, 0.9072], ["O", 0.4605, 0.9898, 0.8682], ["N", 0.9659, 0.1273, 0.6993], ["N", 0.5424, 0.3111, 0.8172], ["Si", 0.5215, 0.3483, 0.9462], ["N", 0.426, 0.6832, 0.6501], ["O", 0.7335, 0.2676, 0.9021], ["O", 0.3767, 0.5493, 0.8281], ["N", 0.1591, 0.3203, 0.7421], ["N", 0.3498, 0.0469, 0.8202], ["Si", 0.973, 0.895, 0.7714], ["Si", 0.2471, 0.1556, 0.6782], ["N", 0.2186, 0.7965, 0.8329], ["Si", 0.7094, 0.6713, 0.804], ["N", 0.7575, 0.5453, 0.8098], ["Si", 0.5847, 0.283, 0.7196], ["Si", 0.309, 0.3889, 0.722], ["O", 0.9831, 0.0076, 0.7462], ["Si", 0.9936, 0.6757, 0.8981], ["O", 0.8936, 0.5371, 0.9173], ["N", 0.1722, 0.8873, 0.965], ["O", 0.377, 0.6768, 0.7624], ["Si", 0.3763, 0.2087, 0.8275], ["Si", 0.5438, 0.9954, 0.7178], ["Si", 0.7993, 0.2424, 0.871], ["Si", 0.9854, 0.1246, 0.6625], ["O", 0.8666, 0.7031, 0.9615], ["O", 0.1962, 0.9595, 0.8682], ["O", 0.4443, 0.4976, 0.7393], ["N", 0.7082, 0.8123, 0.9552], ["N", 0.6687, 0.3342, 0.9541], ["Si", 0.6948, 0.6563, 0.9464], ["O", 0.268, 0.8446, 0.7758], ["Si", 0.0849, 0.089, 0.816]]}, "definitions": "The barrier for holes is the channel's valence edge less the insulator's, and that for electrons is the insulator's conduction edge less the channel's. By our own rule, the glass's valence edge passes over one filled level for every 20 anions, which in oxides usually puts it 0.2 to 0.7 eV under the highest, and with nitrogen can put it further. Its conduction edge passes over up to as many empty levels that are spread over fewer than ten atoms.", "run_times": ["r²SCAN and HSE06 on the channel's crystal (4 atoms): 11 s on 16 vCPUs (Intel Xeon).", "melt, quench and vibrations of the glass with PET-MAD, 6 runs (125 atoms): 1,807 to 3,124 s each on 4 vCPUs (AMD EPYC).", "r²SCAN relaxation of the glass in the DFT code, 5 runs (125 atoms): 89 to 434 s each on 16 vCPUs (AMD EPYC).", "levels of the glass in the DFT code, once with HSE06 and twice with dielectric-dependent PBE0, 5 runs (125 atoms): 281 to 481 s each on 16 vCPUs (AMD EPYC, Intel Xeon).", "r²SCAN relaxation of the glass in the DFT code, with no result: 279 s on 16 vCPUs (AMD EPYC).", "melt and quench of the insulator on the channel with PET-MAD, 10 runs (308 atoms): 1,263 to 2,426 s each on 16 vCPUs (AMD EPYC).", "r²SCAN relaxation of the stack in the DFT code, 10 runs (398 atoms): 391 to 1,779 s each on 16 vCPUs (AMD EPYC, Intel Xeon)."]}